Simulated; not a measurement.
{"formula": "NiO", "space_group": "Fm-3m", "property": "relaxed structure and ground state", "method": {"name": "PBE0", "program": "dft", "in_general": "The crystal is relaxed with density functional theory in a plane-wave PAW code, using PBE0, a hybrid functional with a quarter of exact exchange, with spin. DFT starts from a learned potential's guess (PET-MAD or PET-OMat) where that lies near the starting structure, and from the starting structure too where the guess goes far. A few collinear magnetic orders are tried wherever a moment survives, and the relaxation keeps the starting symmetry unless such an order lowers it. All this is at 0 K, for perfectly ordered crystals, without zero-point energy, spin–orbit coupling, a Hubbard U or long-range dispersion forces. Here r²SCAN relaxes each crystal first and searches its magnetic orders. PBE0 then relaxes it again on a coarser k-mesh, and its energy is corrected to the usual mesh by the change that r²SCAN shows between the two. In HSE06, where we tested it, that leaves an error of about 2 meV per atom in an insulator, and up to 20 in a metal. Where both functionals give a crystal no moments and a gap of over 0.15 eV, and r²SCAN shows that the coarser mesh displaces its structure, that is corrected in the same way.", "caveats": ["Elemental Ni's magnetic order and energy are in doubt, since its d orbitals have several states. In our tests in HSE06, a ferromagnet of lower symmetry lay 0.05 eV per atom below the cubic one that was compared."]}, "notes": ["Elemental Ni's magnetic order and energy are in doubt, since its d orbitals have several states. In our tests in HSE06, a ferromagnet of lower symmetry lay 0.05 eV per atom below the cubic one that was compared."], "values": {"volume_Å3_per_atom": 9.09, "density_g_per_cm3": 6.82, "formation_energy_eV_per_atom": -1.499, "band_gap_eV": 5.24, "least_direct_gap_eV": 5.77, "magnetic_order": "antiferromagnetic", "net_spin_moment_μB_per_formula_unit": 0.0, "largest_atomic_spin_moment_μB": 1.68}, "structure": {"cell": {"a": 4.175}, "sites": [["Ni", "4a", 0, 0, 0], ["O", "4b", 0.5, 0.5, 0.5]], "relaxed_in": "PBE0", "starting_structure": "a measured one from the Crystallography Open Database", "before_relaxation": {"space_group": "Fm-3m", "cell": {"a": 4.177}, "sites": [["Ni", "4a", 0, 0, 0], ["O", "4b", 0.5, 0.5, 0.5]]}}, "measured": ["Measured at an unlisted temperature: a = 4.177 Å (Malingowski et al., Inorganic Chemistry, 2012; COD 4329325). The relaxed volume is 0.1% smaller."], "notes_on_the_results": {"notes": ["Relaxed NiO: space group Fm-3m, 2 atoms in the primitive cell, 9.09 Å³ per atom, 6.82 g/cm³", "Neighbours: Ni has 6 O at 2.09 Å [NiO₆ octahedron]. O has 6 Ni at 2.09 Å. The shortest Ni–Ni distance is 2.95 Å.", "Formation energy: −1.499 eV per atom, from fcc Ni (space group Fm-3m, antiferromagnetic in the lowest state that our search found in PBE0, unlike the real metal) and O₂ molecules.", "Magnetism: antiferromagnetic, with no net moment. Spins are opposed in half of the Ni–Ni pairs at 2.95 Å and in all at 4.17 Å. The spins form alternating (111) layers, 2.4 Å apart. The pairs that O bridges at over 140° are Ni–O–Ni at 4.17 Å (180°), all opposed. The moments within atomic spheres, whose radii are about 0.4 of each atom's shortest bond and so grow with it, are Ni ±1.68 μB. r²SCAN searched the magnetic orders from seven collinear starts, and its best with opposed spins was then relaxed in PBE0, as were parallel spins. In PBE0 it lies 106 meV per Ni below them. In r²SCAN itself, the best order with opposed spins lies 168 meV per Ni below parallel spins.", "r²SCAN had relaxed the crystal to 9.02 Å³ per atom.", "Band gap (PBE0): 5.24 eV, indirect. The least direct gap is 5.77 eV. That is in the zone of the magnetic cell, which is twice as large as the crystal's primitive cell and folds its bands. On this structure r²SCAN's gap is 2.36 eV, and its least direct gap is 2.58 eV."]}, "run_times": {"this_calculation": ["r²SCAN single point, 17 runs: from 1 s (2 atoms, 9×9×9 k-mesh, light settings) to 18 s (2 atoms, 18×18×18 k-mesh, spin-polarised) on 4 vCPUs (Intel Xeon), summing to 83 s.", "r²SCAN relaxation, 2 runs (spin-polarised): 8 s (4 atoms, 256 k-points, 5 steps) and 14 s (2 atoms, 10×10×10 k-mesh, 4 steps) on 4 vCPUs (Intel Xeon).", "PBE0 single point, 3 runs (spin-polarised): from 9 s (2 atoms, 8×8×8 k-mesh) to 46 s (4 atoms, 256 k-points) on 16 vCPUs (Intel Xeon), summing to 75 s.", "PBEsol+U single point, 2 runs (spin-polarised): 1 s (2 atoms, 5×5×5 k-mesh) and 4 s (4 atoms, 64 k-points) on 4 vCPUs (Intel Xeon).", "PBE0 single point, with its SCF unconverged, 2 runs (2 atoms, 8×8×8 k-mesh, spin-polarised): 3 to 8 s each on 16 vCPUs (Intel Xeon).", "PBE0 relaxation, 2 runs (spin-polarised, 4 steps): 1.7 min (2 atoms, 8×8×8 k-mesh) and 3.2 min (4 atoms, 256 k-points) on 16 vCPUs (Intel Xeon).", "r²SCAN single point with band energies, 3 runs (4 atoms, 1,323 k-points, spin-polarised): from 5 s (bands at 11 k-points) to 11 s (bands at 156 k-points) on 4 vCPUs (Intel Xeon), summing to 26 s.", "PBE0 single point with band energies (4 atoms, 196 k-points, bands at 5 k-points, spin-polarised): 3.1 min on 16 vCPUs (Intel Xeon).", "Together these used 2.7 vCPU-hours."]}}